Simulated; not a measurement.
{"property": "core-level binding energies and their shifts (XPS)", "surface": "bare monoclinic ZrO₂(-111)", "species": "GaEt3 (triethylgallium), adsorbed whole. Its Ga is bonded to 1 O of the surface; 1 of its C is bonded to 1 Zr of the surface.", "structure_from": "r²SCAN+rVV10 in our DFT code relaxed it, after a search with a learned potential. It's the lowest structure found in which the adsorbate stays whole, and its reactions, which may lead lower, weren't searched for. In that functional it lies at -1.83 eV from the clean slab and the free adsorbate.", "series": ["Core levels after adsorption of compounds of Ga on bare monoclinic ZrO₂(-111), changing the ligands", "Core levels after adsorption of GaEt3 on bare oxides, changing the oxide", "Core levels after adsorption of GaEt3 on monoclinic ZrO₂(-111), changing how the surface is ended"], "slab": "The slab was cut from the bulk crystal, with 3 trilayers, of which the lowest is held. Its back is bare and relaxed. Here its cell has 72 O, 36 Zr, Ga, 6 C and 15 H in all, on 1.33 nm², which makes 0.75 of the added species per nm².", "definition": "A binding energy is the energy that takes one electron out of that atom's core shell, with the other electrons relaxed and the nuclei held, as in the main line of an X-ray photoelectron spectrum (XPS). It counts from the clean face's vacuum level, with the substrate's own lines held where they are on the clean face, as spectra are aligned in practice. A measured spectrum counts from the sample's Fermi level, and so lies several eV lower, so it's the distances between the lines here, the substrate's included, that compare with one. A shift is this line less the other, so that a positive one is a higher binding energy. Its initial-state part is the change in the depth of the shell's Kohn–Sham level without a hole, and its final-state part is the rest, which is negative where the hole is better screened. Satellites, multiplets and vibrations are left out.", "method": "Plane-wave PAW DFT in VASP 6.6.1, in r²SCAN, HSE06 and PBEsol, all on that one structure, with a cutoff of 450 eV, real-space projectors, Gaussian smearing of 0.05 eV, the Γ point, and the Coulomb kernel cut off across the vacuum. The PAW files are O, Zr_sv, Ga_d, C and H. Each energy is the difference of two self-consistent total energies, with and without the hole (ΔSCF). The hole is spherical and has no spin, and the rest of the core is frozen. The runs have no spin. The electron leaves the slab. Our own classical correction turns the thin slab, with a hole in every cell, into a thick solid with one hole. It treats the hole as a charge in a layered dielectric (after Komsa and Pasquarello, Phys. Rev. Lett. 110, 095505, 2013), whose permittivity is the slab's own answer to a field in r²SCAN. With a hole the bands' fillings are held, with few or no empty bands, so VASP's warnings of too few bands and of their order are expected. The energy is minimised until a step gains under 3 meV, or for at most 16 steps (twice, if those still gain over 30), in PBEsol from the ground state's orbitals, and then in each other functional from the last one's. That aims at the state which grows out of the ground state, though where the hole pulls an empty level down, electrons can drift into it. Charges are Bader's, from critic2, and count the hole's own. They're only a rough guide to a shift, since a hole makes its atom's basin swell, and the border between two atoms of one element moves easily. So a species' gain of Bader electrons overstates what the hole draws from the slab, most of all where its atom is bonded to the surface. A bond here is a distance within about 0.4 Å of the sum of two covalent radii.", "scale": "The calculation gives only differences, so each functional is made to match one measured line of each element, which no shift depends on: Ga 2p3/2 at 1116.4 eV from the Fermi level in gallium (as given by the X-Ray Data Booklet), with HSE06 made to match r²SCAN on GaMe3 gas instead; C 1s at 290.84 eV in CH4 gas (as given by Wang and Chong, 2025); Zr 3d5/2 at 178.8 eV from the Fermi level in zirconium (as given by the X-Ray Data Booklet), with HSE06 made to match r²SCAN on ZrCl4 gas instead; O 1s at 539.9 eV in H2O gas (as given by Ozaki et al., 2016). ", "known_errors": "Our lab check was on OH, water and small molecules on oxides, half of them on TiO₂. r²SCAN missed 14 measured shifts between two lines of one element in one sample by 0.30 eV on average, or 11% of their mean size (HSE06 by 0.31 eV and PBEsol by 0.29 eV), and by 1.1 at most, and had the right sign in 14 of the 14 of 0.2 eV or more. It missed 4 distances between lines of unlike elements by 0.34 eV on average, or 0.16% (HSE06 by 0.26 eV and PBEsol by 0.53 eV), and by 0.5 at most. That met our own marks. It had no case like this one, with such a species on this sort of substrate, so these values' errors may be larger. A transition metal's own line in a compound is less sure: r²SCAN missed 6 measured shifts of Ti, Cr, Fe and Co between gases by 0.45 eV on average, or 18% (HSE06 by 0.30 eV). The scale of Ga and Zr is set in a metallic crystal, and carries over to other materials less well. On such scales r²SCAN's binding energies of gases were off from measurements by -0.1 to +0.1 eV for Sn, -1.2 to -0.3 eV for Ti, -1.1 to -0.3 eV for Cr, +0.3 to +0.4 eV for Fe and +0.2 to +0.9 eV for Co (at most 0.3%), and no other element was tested. A distance between such a line and another element's has that error too, and shifts between like compounds should be surer. On the molecules by which we chose the PAW files, r²SCAN's shifts differed on average from those of all-electron PySCF, whose whole core relaxes, by 0.04 eV for Ga (2%; 4 molecules; 0.29 eV in the final-state part alone), 0.05 eV for C (1%; 10 molecules; 0.03 eV in the final-state part alone), 0.05 eV for Zr (2%; 4 molecules; 0.05 eV in the final-state part alone) and 0.03 eV for O (2%; 8 molecules; 0.05 eV in the final-state part alone). In tests on a few insulators and semiconductors, a line moved by 0.03 eV on average and 0.16 at most with the holes twice as far apart, at the same coverage (21 holes, in PBEsol); by 0.03 eV on average and 0.10 at most with a thicker slab (9 holes, in PBEsol); by 0.01 eV on average and 0.08 at most with a finer k-mesh (15 holes, in PBEsol); by 0.03 eV on average and 0.13 at most with a cutoff of 600 eV and exact projectors (9 holes, in r²SCAN). Between our thin slabs of one compound, the distance of the substrate's own lines from each other varies by up to about 0.4 eV (0.7 in SrTiO₃). No shift of a surface species from a free molecule was checked against measurements, and such a one also has the error of the face's vacuum level. The lines are for this coverage, and include the field of the species in the other cells. In three PBEsol tests outside metals, a quarter of the coverage moved a line by 0.14 to 0.37 eV, or 14 to 27% of the species' change to the vacuum level. A line also depends on its structure: bonds 0.02 Å shorter moved one molecule's Hf 4f by 0.22 eV.", "substrate": {"about": "Its own lines are of a hole on one atom near the clean slab's middle, which is only 4 Å under its outermost atoms, moved by their initial-state shifts to the mean of that element's atoms there.", "binding_energy_eV": {"Zr 3d5/2": {"r²SCAN": 186.73, "HSE06": 186.76, "PBEsol": 186.43}, "O 1s": {"r²SCAN": 535.15, "HSE06": 535.18, "PBEsol": 535.34}}, "standard_deviation_of_those_atoms'_levels_in_r²SCAN_eV": {"Zr": 0.09, "O": 0.29}, "electronic_permittivity_in_the_slab's_middle_in_r²SCAN": 4.9, "change_of_the_vacuum_level_from_the_clean_face's_in_r²SCAN_eV": 0.03}, "lines": [{"line": "Ga 2p3/2", "atom": "Ga1", "which_is": "Ga in GaEt3, bonded to 3 C, and to O of the surface", "atoms_like_it_with_itself": 1, "bond_lengths_ang": {"C": [1.99, 2.0, 2.06], "surface O": [1.95]}, "height_over_the_clean_face's_outermost_heavy_atom_ang": 1.8, "binding_energy_eV": {"r²SCAN": 1120.91, "HSE06": 1120.91, "PBEsol": 1120.83}, "shifts": [{"from": "free GaEt3's Ga bonded to 3 C", "eV": {"r²SCAN": -1.85, "HSE06": -1.86, "PBEsol": -1.84}, "initial-state_part_in_r²SCAN_eV": -0.64, "final-state_part_in_r²SCAN_eV": -1.21}], "in_r²SCAN": {"bader_charge_without_and_with_the_hole_e": [1.36, 1.63], "species'_gain_of_bader_electrons_with_the_hole": 0.19, "correction_for_the_hole's_images_already_included_eV": 2.62}}, {"line": "C 1s", "atom": "C2", "which_is": "C in GaEt3, bonded to 2 H, C and Ga, and to Zr of the surface", "atoms_like_it_with_itself": 1, "bond_lengths_ang": {"H": [1.1, 1.1], "C": [1.53], "Ga": [2.06], "surface Zr": [2.86]}, "height_over_the_clean_face's_outermost_heavy_atom_ang": 1.9, "binding_energy_eV": {"r²SCAN": 288.58, "HSE06": 288.63, "PBEsol": 288.7}, "shifts": [{"from": "free GaEt3's C bonded to 2 H, C and Ga", "eV": {"r²SCAN": -0.91, "HSE06": -0.89, "PBEsol": -0.91}, "initial-state_part_in_r²SCAN_eV": 0.38, "final-state_part_in_r²SCAN_eV": -1.29}], "in_r²SCAN": {"bader_charge_without_and_with_the_hole_e": [-0.35, -1.18], "species'_gain_of_bader_electrons_with_the_hole": 0.16, "correction_for_the_hole's_images_already_included_eV": 2.63}}, {"line": "C 1s", "atom": "C3", "which_is": "C in GaEt3, bonded to 2 H, C and Ga", "atoms_like_it_with_itself": 1, "bond_lengths_ang": {"H": [1.09, 1.1], "C": [1.53], "Ga": [1.99]}, "height_over_the_clean_face's_outermost_heavy_atom_ang": 2.9, "binding_energy_eV": {"r²SCAN": 288.21, "HSE06": 288.22, "PBEsol": 288.34}, "shifts": [{"from": "free GaEt3's C bonded to 2 H, C and Ga", "eV": {"r²SCAN": -1.28, "HSE06": -1.3, "PBEsol": -1.27}, "initial-state_part_in_r²SCAN_eV": -0.26, "final-state_part_in_r²SCAN_eV": -1.02}], "in_r²SCAN": {"bader_charge_without_and_with_the_hole_e": [-0.31, -1.15], "species'_gain_of_bader_electrons_with_the_hole": 0.13, "correction_for_the_hole's_images_already_included_eV": 2.77}}, {"line": "C 1s", "atom": "C4", "which_is": "C in GaEt3, bonded to 2 H, C and Ga", "atoms_like_it_with_itself": 1, "bond_lengths_ang": {"H": [1.09, 1.1], "C": [1.53], "Ga": [2.0]}, "height_over_the_clean_face's_outermost_heavy_atom_ang": 1.9, "binding_energy_eV": {"r²SCAN": 288.57, "HSE06": 288.6, "PBEsol": 288.66}, "shifts": [{"from": "free GaEt3's C bonded to 2 H, C and Ga", "eV": {"r²SCAN": -0.92, "HSE06": -0.92, "PBEsol": -0.94}, "initial-state_part_in_r²SCAN_eV": 0.29, "final-state_part_in_r²SCAN_eV": -1.21}], "in_r²SCAN": {"bader_charge_without_and_with_the_hole_e": [-0.27, -1.11], "species'_gain_of_bader_electrons_with_the_hole": 0.14, "correction_for_the_hole's_images_already_included_eV": 2.63}}, {"line": "C 1s", "atom": "C5", "which_is": "C in GaEt3, bonded to 3 H and C", "atoms_like_it_with_itself": 2, "bond_lengths_ang": {"H": [1.09, 1.1, 1.1], "C": [1.53]}, "height_over_the_clean_face's_outermost_heavy_atom_ang": 2.1, "binding_energy_eV": {"r²SCAN": 289.17, "HSE06": 289.18, "PBEsol": 289.17}, "shifts": [{"from": "free GaEt3's C bonded to 3 H and C", "eV": {"r²SCAN": -1.15, "HSE06": -1.16, "PBEsol": -1.17}, "initial-state_part_in_r²SCAN_eV": 0.07, "final-state_part_in_r²SCAN_eV": -1.22}], "in_r²SCAN": {"bader_charge_without_and_with_the_hole_e": [0.01, -1.09], "species'_gain_of_bader_electrons_with_the_hole": 0.1, "range_of_the_like_atoms'_initial-state_shifts_from_this_one_eV": [0.0, 0.06], "correction_for_the_hole's_images_already_included_eV": 2.68}}, {"line": "C 1s", "atom": "C6", "which_is": "C in GaEt3, bonded to 3 H and C", "atoms_like_it_with_itself": 1, "bond_lengths_ang": {"H": [1.09, 1.1, 1.1], "C": [1.53]}, "height_over_the_clean_face's_outermost_heavy_atom_ang": 1.8, "binding_energy_eV": {"r²SCAN": 289.62, "HSE06": 289.64, "PBEsol": 289.59}, "shifts": [{"from": "free GaEt3's C bonded to 3 H and C", "eV": {"r²SCAN": -0.7, "HSE06": -0.7, "PBEsol": -0.75}, "initial-state_part_in_r²SCAN_eV": 0.63, "final-state_part_in_r²SCAN_eV": -1.33}], "in_r²SCAN": {"bader_charge_without_and_with_the_hole_e": [0.02, -1.1], "species'_gain_of_bader_electrons_with_the_hole": 0.11, "correction_for_the_hole's_images_already_included_eV": 2.6}}, {"line": "Zr 3d5/2", "atom": "Zr7", "which_is": "surface Zr bonded to 6 O, and to C of the species", "atoms_like_it_with_itself": 1, "bond_lengths_ang": {"O": [2.03, 2.08, 2.12, 2.23, 2.24, 2.28], "species C": [2.86]}, "height_over_the_clean_face's_outermost_heavy_atom_ang": -0.9, "binding_energy_eV": {"r²SCAN": 186.75, "HSE06": 186.82, "PBEsol": 186.4}, "shifts": [{"from": "the substrate's own line", "eV": {"r²SCAN": 0.02, "HSE06": 0.06, "PBEsol": -0.02}, "initial-state_part_in_r²SCAN_eV": 0.07, "final-state_part_in_r²SCAN_eV": -0.05}], "in_r²SCAN": {"bader_charge_without_and_with_the_hole_e": [2.64, 2.64], "correction_for_the_hole's_images_already_included_eV": 2.34}}, {"line": "O 1s", "atom": "O8", "which_is": "surface O bonded to 2 Zr, and to Ga of the species", "atoms_like_it_with_itself": 1, "bond_lengths_ang": {"Zr": [2.02, 2.08], "species Ga": [1.95]}, "height_over_the_clean_face's_outermost_heavy_atom_ang": 0.0, "binding_energy_eV": {"r²SCAN": 534.68, "HSE06": 534.65, "PBEsol": 534.87}, "shifts": [{"from": "the substrate's own line", "eV": {"r²SCAN": -0.47, "HSE06": -0.53, "PBEsol": -0.47}, "initial-state_part_in_r²SCAN_eV": -0.62, "final-state_part_in_r²SCAN_eV": 0.15}], "in_r²SCAN": {"bader_charge_without_and_with_the_hole_e": [-1.28, -0.8], "correction_for_the_hole's_images_already_included_eV": 2.38}}], "agreement_of_the_functionals": {"shifts_whose_sign_they_agree_on": 7, "shifts_whose_sign_they_disagree_on": 0, "other_shifts_within_0.1_eV_of_zero_in_one_or_more": 1, "their_mean_span": "0.04 eV, or 4% of the shifts' mean size"}, "clean_face's_top_atoms'_binding_energies_in_r²SCAN_eV": ["O bonded to 2 Zr, 0.0 Å deep: 534.21", "Zr bonded to 6 O, 1.4 Å deep: 186.75", "O bonded to 3 Zr, 0.4 Å deep: 534.88", "Zr bonded to 7 O, 1.4 Å deep: 186.50", "O bonded to 4 Zr, 2.1 Å deep: 535.05", "O bonded to 3 Zr, 0.9 Å deep: 534.73", "O bonded to 3 Zr, 2.5 Å deep: 534.99"], "structure": {"about": "In Å, with z along the outward normal. The atoms with lines are numbered, and the rest of the species and the slab's nearest atoms follow.", "cell_ang": [[11.97, 0.0, 0.0], [-4.981, 11.115, 0.0], [0.0, 0.0, 23.0]], "atoms": ["Ga1 0.00 0.00 0.00", "C2 -1.70 1.16 0.09", "C3 1.51 0.80 1.02", "C4 -0.27 -1.98 0.10", "C5 2.18 1.95 0.27", "C6 1.03 -2.78 -0.09", "Zr7 -1.11 1.24 -2.71", "O8 0.52 0.27 -1.86", "H 0.86 -3.85 -0.27", "H 1.63 -2.37 -0.92", "H 1.67 -2.70 0.79", "H -0.73 -2.27 1.05", "H -1.02 -2.27 -0.65", "H 1.49 2.78 0.10", "H 3.05 2.35 0.80", "H 2.53 1.61 -0.71", "H 2.24 0.01 1.22", "H 1.16 1.13 2.00", "C -1.48 2.54 0.71", "H -0.93 2.46 1.65", "H -0.90 3.19 0.06", "H -2.42 3.06 0.92", "H -2.45 1.25 -0.72", "H -2.26 0.53 0.79", "Zr 1.59 -0.53 -3.38", "O -0.14 0.49 -4.33", "O 0.22 2.88 -2.73", "O -2.93 1.31 -3.98", "O -2.23 3.15 -2.34", "O -2.28 -0.70 -2.44", "Zr -1.70 -2.73 -3.01", "O 0.32 -2.15 -3.17", "O 4.05 3.03 -2.41", "Zr 1.47 -3.97 -3.26", "O -0.44 -4.49 -2.74", "O 3.43 -0.59 -2.31", "O 3.37 -4.38 -2.40", "O 2.58 1.42 -3.80", "Zr 2.15 3.42 -3.27", "Zr 4.63 0.97 -3.01", "O -2.90 -4.30 -2.30", "O 2.71 -2.39 -4.00", "Zr -1.02 4.69 -3.01", "Zr -4.17 -0.28 -3.29", "Zr 4.59 -2.50 -2.74"]}, "run_times": ["the ground state of a slab in VASP, in PBEsol and then r²SCAN and then HSE06, with its answer to a field (130 atoms): 4,144 s on 16 vCPUs (AMD EPYC).", "a core hole of a slab in VASP, in PBEsol and then r²SCAN and then HSE06, 8 runs (130 atoms): 1,351 to 2,987 s each on 16 vCPUs (AMD EPYC, Intel Xeon)."]}